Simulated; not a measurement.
{"step": "Al(CH3CH(CH2)CH3)2(dmap)* → Al(CH3CH(CH2)CH3)(dmap)* + CH3CH(CH2)CH3*", "abbreviations": {"CH3CH(CH2)CH3": "isobutyl, C4H9", "dmap": "1-dimethylamino-2-propoxide, C5H12NO"}, "face": "η₂-CuAl(001)", "about": "Part of a network of reactions for the thermal atomic layer deposition of CuAl on itself. The slab was cut from the crystal at rev-vdW-DF2's lattice (a = 12.064, b = 4.085, c = 6.914 Å), and is 11.3 Å thick, with its lowest 70% of atoms held and Al and Cu outermost. That cell is monoclinic, with β = 124.9°. In rev-vdW-DF2 it had the lowest surface energy of 43 endings of 6 low-index faces that aren't polar, each in its smallest cell, at chemical potentials midway between those of the film's equilibria with its two neighbouring solids. In rev-vdW-DF2's tests of this slab with Cl, CO and an adatom, a finer k-mesh than the energies' moved an energy of adsorption by up to 0.02 eV (1.6%), a wider cell (where the site was the same) by 0.01 eV (1.1%), and more held layers by 0.05 eV (3.6%), where the percentages are of those energies' mean size. The film is taken to be this form of the crystal, though it may grow in another, or be amorphous.", "method": "Plane-wave PAW DFT in our DFT code. rev-vdW-DF2 made the structures and vibrations, from starts that learned potentials proposed, and r²SCAN+rVV10, optB88-vdW and RPBE are single points on those structures. optB88-vdW is close kin to rev-vdW-DF2, so their agreement shows little, and RPBE has no dispersion, so it binds large fragments too weakly. A star marks what is adsorbed. Each fragment is alone in its cell on a clean face, where a film that grows is crowded and rough. Energies are electronic, with no zero-point energy unless they say so. The slab is Al72Cu66, with its lowest 96 atoms held, in a cell of 1.48 nm² by 30 Å, with a dipole correction. Its k-mesh is 2×2 shifted for structures and 3×3 shifted for energies, which are extrapolated from a Gaussian smearing of 0.2 eV. Each energy had a search for lower electronic states. rev-vdW-DF2's also tested for a magnet, and the other methods have spin only where it found one. Wavenumbers are with the slab held still, so by the reduced mass the stretch of a bond to one of its atoms is too low, by up to about half where that atom is much the lighter. Reactants and products are each at their lowest found, and apart, from runs that aren't among those timed here. Free molecules and solids were relaxed in rev-vdW-DF2 too, in cells and meshes of their own, and each method has one cutoff for them and the slab. Atoms count as bonded within 1.22 times the sum of their covalent radii plus 0.1 Å, and hollows of different stacking aren't told apart.", "search": "The learned potential PET-MAD began 18 scans and 40 guesses with the bonds half made, and refined the lowest, which it also tried at 24 other places. Another learned potential climbed from 32 copies of the lowest tops. A second search began from a low pose of Al(CH3CH(CH2)CH3)2(dmap)* that DFT had relaxed. DFT tried 3 of the lowest paths, and a lower one may exist. Moves between sites and conformers are taken to be faster than the step. One calculator jumped between all these structures, which is the likely cause of any warning on its trajectory's energy.", "known_errors": ["Against 15 barriers of small molecules on Ru, Rh, Ir and NiAl, derived from measurements (three are those of functionals that match molecular beams, one of them RPBE), the mean absolute error was 0.41 eV (46% of the mean size) in rev-vdW-DF2, 0.50 (55%) in r²SCAN+rVV10, 0.35 (39%) in optB88-vdW and 0.16 (18%) in RPBE. On average rev-vdW-DF2 put the 7 from the gas 0.56 eV (77%) too low, the 5 splittings on the surface 0.29 eV (31%) too low and the 3 recombinations 0.28 eV (22%) too high. In rev-vdW-DF2, 29 differences between them of over 0.2 eV (0.87 on average) were 58% off, and 86% had the right sign. So rev-vdW-DF2 missed our pass mark (0.2 eV and 25%, with differences under 50% off and 85% right in sign). RPBE met it. Trends between faces are barely tested. No measured case had a halogen, a precursor or a large ligand, or was on Mo or a silicide.", "In all 26 whole reactions that were checked against tabulated enthalpies (of metal halides, carbonyls and RuO₄), all four methods put the way from the gaseous precursor to the film too far uphill, by a mean 1.6 to 1.9 eV a molecule (47% to 57% of the mean size). Their spread doesn't show this error, and how it's shared among the steps is unknown.", "A random 162 steps were searched again on PET-MAD alone, about three times as hard and from another seed. In rev-vdW-DF2 its top was over 0.1 eV lower (about 14% of a typical barrier) in 24, and that much higher in 11. Only 10 of the lower ones were converged saddles that lead to the products, and those were at most 0.5 eV lower.", "As a test of the program alone, VASP made r²SCAN+rVV10 single points on the same structures for 1099 steps of smaller fragments without spin. Its barriers differed from our DFT code's by a mean 0.004 eV (0.6% of their mean size), and by at most 0.03."], "outcome": "The top is a saddle that was converged on DFT's forces, with a negative curvature along its mode. DFT relaxations from its two sides gave the structures before and after it. Those could stop at 0.05 eV/Å, so either may be a shelf and no true minimum.", "top_above_the_reactants_eV": {"rev-vdW-DF2": 0.25, "r²SCAN+rVV10": 0.28, "optB88-vdW": 0.26, "RPBE": 0.2, "range": "0.08 eV, 32% of their mean size (0.03 eV without RPBE)"}, "top_above_the_free_molecule_eV": {"rev-vdW-DF2": -2.04, "r²SCAN+rVV10": -2.24, "optB88-vdW": -2.24, "RPBE": 0.09, "range": "2.33 eV, 141% of their mean size (0.20 eV without RPBE)", "signs": "differ, but only by RPBE's"}, "reaction_energy_eV": {"rev-vdW-DF2": -0.3, "r²SCAN+rVV10": -0.15, "optB88-vdW": -0.33, "RPBE": -0.56, "range": "0.41 eV, 122% of their mean size (0.18 eV without RPBE)", "signs": "agree"}, "rates": {"about": "By transition-state theory, at kT/h over the highest in free energy of the top and the two sides, with no tunnelling, diffusion or count of equivalent paths. Where two fragments meet, a constant is per site, and is to be multiplied by both coverages. The adsorbate's atoms vibrate harmonically on a rigid slab, with imaginary modes and those under 50 cm⁻¹ raised to that, which understates the entropy of what is loosely bound.", "°C": [200, 300, 400], "forward": {"rev-vdW-DF2_zero_point_change_to_the_top_eV": 0.0, "rev-vdW-DF2_prefactor_over_the_top_at_300_°C_per_s": "3.2e+12", "log10_rate_constant_per_s": {"rev-vdW-DF2": [9.8, 10.3, 10.7], "r²SCAN+rVV10": [9.6, 10.1, 10.5], "optB88-vdW": [9.7, 10.2, 10.6], "RPBE": [10.4, 10.8, 11.1], "range": [0.8, 0.7, 0.6], "range_without_RPBE": [0.2, 0.2, 0.2]}}, "backward": {"rev-vdW-DF2_zero_point_change_to_the_top_eV": 0.03, "rev-vdW-DF2_prefactor_over_the_top_at_300_°C_per_s": "9.1e+11", "log10_rate_constant_per_s": {"rev-vdW-DF2": [5.8, 6.9, 7.6], "r²SCAN+rVV10": [7.1, 8.0, 8.6], "optB88-vdW": [5.4, 6.5, 7.4], "RPBE": [3.6, 5.1, 6.1], "range": [3.5, 2.9, 2.5], "range_without_RPBE": [1.7, 1.5, 1.2]}}, "from_the_gas": {"about": "Of an ideal gas that is trapped at every collision, and then either leaves or takes this step, on 15 sites a nm².", "collisions_per_site_and_s_at_10_Pa": [5200.0, 4700.0, 4300.0], "log10_chance_per_collision": {"rev-vdW-DF2": [0.0, 0.0, 0.0], "r²SCAN+rVV10": [0.0, 0.0, 0.0], "optB88-vdW": [0.0, 0.0, 0.0], "RPBE": [-8.7, -8.4, -8.2], "range": [8.7, 8.4, 8.2], "range_without_RPBE": [0.0, 0.0, 0.0]}}}, "in_rev-vdW-DF2": {"apart": {"Al(CH3CH(CH2)CH3)2(dmap)*": "Al to 2 Al and 1 Cu; O to 1 Al; N to 1 Al", "Al(CH3CH(CH2)CH3)(dmap)*": "Al to 2 Al; O to 1 Al", "CH3CH(CH2)CH3*": "C to 1 Al"}, "along_the_path": {"before": {"eV_against_the_top_on_the_structures_mesh": -0.25, "parting_Al1–C2_Å": 2.05, "bonded": "Al to 2 Al and 1 Cu; O to 1 Al; N to 1 Al"}, "top": {"eV_against_the_top_on_the_structures_mesh": 0.0, "parting_Al1–C2_Å": 2.86, "bonded": "Al to 2 Al and 1 Cu; C to 1 Al; O to 1 Al; N to 1 Al"}, "after": {"eV_against_the_top_on_the_structures_mesh": -0.08, "parting_Al1–C2_Å": 3.63, "bonded": "Al to 2 Al and 1 Cu; C to 1 Al; O to 1 Al; N to 1 Al"}}, "at_the_top": {"bonds_to_the_slab_Å": {"Al1–Cu(s)": [2.31], "Al1–Al(s)": [2.83, 2.92], "C2–Al(s)": [2.08], "O34–Al(s)": [1.93], "N38–Al(s)": [2.21]}, "own_bonds_Å": {"C2–C5": 1.54, "C5–C7": 1.53, "C5–C11": 1.53, "Al1–C15": 1.98, "C15–C18": 1.54, "C18–C20": 1.53, "C18–C24": 1.53, "C28–C32": 1.52, "Al1–O34": 1.86, "C32–O34": 1.45, "C32–C35": 1.54, "C35–N38": 1.5, "N38–C39": 1.49, "N38–C43": 1.49}, "bader_charge_e": -0.58, "bader_charges_e": {"Al1": 2.0, "C2": -0.69, "C5": 0.08, "C7": 0.02, "C11": 0.02, "C15": -0.67, "C18": 0.07, "C20": 0.01, "C24": 0.03, "C28": 0.02, "C32": 0.46, "O34": -1.45, "C35": 0.27, "N38": -1.09, "C39": 0.28, "C43": 0.27}, "work_function_eV": {"clean": 4.1, "with_it": 3.13}, "d_band_centre_of_the_bonded_atoms_when_clean_eV": -3.42, "largest_move_of_a_slab_atom_Å": 0.39, "wavenumbers_cm-1": "77i 35 45 61 62 66 73 81 90 100 119 135 140 151 156 181 195 205 217 228 234 236 237 248 266 268 278 290 303 321 353 359 377 385 393 421 424 452 493 517 549 556 565 642 665 796 798 820 852 893 900 907 913 925 926 938 943 969 979 990 999 1033 1036 1040 1074 1090 1116 1137 1140 1142 1149 1155 1166 1180 1184 1213 1271 1293 1301 1306 1310 1311 1337 1343 1346 1353 1361 1364 1371 1372 1385 1388 1410 1413 1420 1421 1427 1430 1431 1436 1437 1439 1442 1445 1446 1447 1450 1451 2834 2834 2864 2876 2888 2903 2908 2912 2914 2914 2916 2922 2923 2946 2949 2953 2973 2976 2979 2982 2984 2987 2991 2993 2996 3001 3005 3017 3030 3031", "structure_Å": "Al1 0.00 0.00 2.08; C2 -2.46 1.46 2.21; H3 -2.77 0.40 2.32; H4 -3.40 1.93 1.87; C5 -2.12 2.07 3.58; H6 -1.34 1.45 4.08; C7 -1.57 3.49 3.48; H8 -0.65 3.53 2.87; H9 -2.29 4.15 2.99; H10 -1.34 3.90 4.48; C11 -3.36 2.04 4.49; H12 -4.15 2.68 4.06; H13 -3.77 1.02 4.58; H14 -3.13 2.41 5.50; C15 0.97 0.43 3.75; H16 0.48 0.09 4.68; H17 1.03 1.53 3.81; C18 2.40 -0.16 3.68; H19 2.82 0.06 2.67; C20 2.39 -1.68 3.86; H21 3.41 -2.10 3.81; H22 1.79 -2.18 3.09; H23 1.96 -1.94 4.85; C24 3.33 0.50 4.70; H25 3.38 1.59 4.54; H26 2.97 0.32 5.73; H27 4.36 0.11 4.62; C28 -1.91 -1.88 4.09; H29 -2.65 -2.47 4.65; H30 -2.29 -0.85 4.00; H31 -0.98 -1.86 4.68; C32 -1.66 -2.51 2.73; H33 -2.61 -2.54 2.15; O34 -0.75 -1.69 1.95; C35 -1.10 -3.94 2.84; H36 -0.18 -4.02 2.25; H37 -0.84 -4.15 3.90; N38 -2.02 -5.02 2.38; C39 -3.31 -4.96 3.12; H40 -3.87 -4.05 2.85; H41 -3.91 -5.83 2.84; H42 -3.11 -4.98 4.21; C43 -1.37 -6.31 2.72; H44 -2.01 -7.14 2.39; H45 -0.40 -6.38 2.20; H46 -1.21 -6.37 3.81; Cu(s) 0.52 0.38 -0.14; Al(s) -0.25 -2.03 0.12; Al(s) -1.54 1.79 0.36; Al(s) -2.44 -4.98 0.21"}}, "notes": ["Whatever has over nine atoms other than H is in a wider cell than the rest. Each energy is taken against its own cell's clean slab.", "No barrier was sought between the gas and its adsorbed state."], "run_times": ["a search for a fragment's poses with the learned potential PET-MAD (184 atoms): 2,696 s on 16 vCPUs (AMD EPYC).", "a search for a step's saddles with the learned potential PET-MAD, 2 runs (184 atoms): 2,096 to 3,304 s each on 16 vCPUs (AMD EPYC).", "rev-vdW-DF2 search for a saddle and its ends in our DFT code, with the learned potential PET-MAD choosing the steps, 2 runs (184 atoms): 1,041 to 1,175 s each on 16 vCPUs (AMD EPYC, Intel Xeon).", "rev-vdW-DF2 relaxation of a slab in our DFT code (138 atoms): 83 s on 16 vCPUs (AMD EPYC).", "rev-vdW-DF2 single point on a slab in our DFT code, with a search for lower electronic states, 2 runs (138 atoms): 58 to 892 s each on 16 vCPUs (AMD EPYC, Intel Xeon).", "r²SCAN+rVV10 single point on a slab in our DFT code, with a search for lower electronic states, 2 runs (138 to 184 atoms): 311 to 350 s each on 16 vCPUs (AMD EPYC).", "optB88-vdW single point on a slab in our DFT code, with a search for lower electronic states, 2 runs (138 to 184 atoms): 157 to 238 s each on 16 vCPUs (AMD EPYC, Intel Xeon).", "RPBE single point on a slab in our DFT code, with a search for lower electronic states, 2 runs (138 to 184 atoms): 166 to 211 s each on 16 vCPUs (Intel Xeon).", "searches for saddles and their ends with a learned potential, and not DFT (184 atoms): 21 s on one shared H100.", "a run of our DFT code that needed more memory (184 atoms): 1,475 s on 16 vCPUs (Intel Xeon).", "rev-vdW-DF2 single point on a slab in our DFT code, with a search for lower electronic states (184 atoms): 311 s on 32 vCPUs (AMD EPYC).", "rev-vdW-DF2 force constants of an adsorbate by finite differences in our DFT code, 8 runs (184 atoms): 1,111 to 2,452 s each on 16 vCPUs (AMD EPYC, Intel Xeon)."]}